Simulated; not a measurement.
{"formula": "VAuGa", "space_group": "P4/nmm", "property": "Bader charges", "method": {"name": "r²SCAN, with Bader's analysis of the density", "program": "our DFT code", "known_error": "In our tests on over 100 crystals, our DFT code's and VASP's mean charges of an element differed by 0.01 e in the median, and by about 0.3 e at most, in perchlorates, where our DFT code's match a calculation with all the electrons."}, "notes": ["A Bader charge is not an oxidation state: in a salt it's usually smaller, and in an alloy it also counts how the atoms share the space.", "Our own script averages the atoms' charges, and gives any maximum of the density on a bond between two like atoms of a non-metal or metalloid to those atoms.", "Electrons between the atoms, as in an electride, count as an atom's unless the density has a maximum there.", "The values leave out spin–orbit coupling."], "caution": "The crystal's structure or ground state is in some doubt; see the notes after the results.", "structure": {"origin_choice": 2, "cell": {"a": 3.209, "c": 9.017}, "sites": [["V", "2c", 0.25, 0.25, 0.0664], ["Au", "2c", 0.25, 0.25, 0.3876], ["Ga", "2c", 0.25, 0.25, 0.7721]], "relaxed_in": "r²SCAN", "starting_structure": "a calculated one from the Alexandria database"}, "values": {"mean_charges_e": {"V": 0.47, "Au": -0.56, "Ga": 0.09}, "mean_basin_volumes_Å3": {"V": 12.2, "Au": 20.2, "Ga": 14.0}}, "ground_state": {"method": "r²SCAN", "program": "our DFT code", "energy_above_hull_meV_per_atom": 40, "magnetic_order": "antiferromagnetic"}, "notes_on_the_results": {"notes": ["The remaining notes are on the crystal's structure and ground state.", "Only some starts reach its moments, and DFT often gives such a metal moments that the real one lacks, so this one's may not be real.", "Against the structure on which the magnetic orders were first compared, the lowest one's relaxation strains the crystal by up to 1.2%."]}, "run_times": {"this_property": ["Our DFT code, r²SCAN single point with Bader charges (6 atoms, 968 k-points, spin-polarised): 89 s on 4 vCPUs (AMD EPYC)."]}}